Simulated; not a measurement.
{"formula": "La4Sb2N", "space_group": "I4/mmm", "property": "optical response and colour of a metal", "method": {"name": "r²SCAN+rVV10", "program": "dft", "known_error": "In our tests on 21 metals, its reflectance near 633 nm missed the measured one by 4 percentage points in the median, but by 19 to 28 in copper, TiN and AuAl₂, and in an earlier test by 38 in VN."}, "notes": ["The spectrum is that of independent particles, without local fields or spin–orbit coupling. The free electrons' damping isn't calculated, but taken as 0.1 eV. The transitions between bands are smeared by 0.1 eV, and their lifetimes, which would smooth peaks and dips, are left out.", "A reflectance is a flat surface's at normal incidence, and the colour is that of its mirror reflection in daylight. They and ε are means over polarisations. The film is free-standing and has that mean ε, and the sunlight is AM1.5G. The sphere is far smaller than the wavelength, and a value for a range is a mean over photon energy. The dip is the lowest clear local minimum from 390 to 750 nm, and its place is only rough.", "These are the figures of the magnetic order that is given, and can change much with that order. The plasma energy and colour can be far off if the moments are false. r²SCAN+rVV10 misplaces the f levels of La, so the transitions from or to them are unreliable.", "The lowest plasmon is taken as the first energy at which ε₁ rises through zero with an ε₂ under 2, or under 5 if that zero is sharp. The strongest peak of energy loss can lie far higher. Over 8 eV ε₁ often grazes zero, so the plasmon can be many eV wide, and another zero could have counted. Its energy hasn't been tested against measurement."], "caution": "The crystal's structure or ground state is in some doubt; see the notes after the results.", "values": {"unscreened_plasma_energy_of_free_electrons_eV": 2.86, "least_unscreened_plasma_energy_over_polarisations_eV": 2.36, "polarisation_of_plasmon_and_onset": "across c", "lowest_plasmon_eV": 12.23, "interband_onset_eV": null, "reflectance_percent": {"450 nm": 31, "550 nm": 32, "633 nm": 31, "650 nm": 29}, "permittivity_at_633_nm": {"ε1": 6.1, "ε2": 7.3}, "dip_in_reflectance": {"wavelength_nm": 700, "reflectance_percent": 27}, "interband_ε2": {"0.5 eV": 36, "0.75 eV": 21, "1 eV": 12, "1.25 eV": 8.8, "1.5 eV": 6.3, "2 eV": 7.5, "3 eV": 7.7, "5 eV": 8.6}, "colour_CIELAB": {"L*": 63, "a*": -3, "b*": 1, "C*": 3}, "sunlight_absorbed_by_an_opaque_piece_percent": 60, "daylight_through_a_10_nm_film_percent": 46, "width_of_hyperbolic_range_eV": 0.0, "absorption_of_a_small_sphere_in_water_um2_per_um3": {"400 to 700 nm": 14, "700 to 1350 nm": 13}, "mean_interband_ε2_from_800_to_2500_nm": 15}, "structure": {"cell": {"a": 4.899, "c": 17.076}, "sites": [["La", "4c", 0, 0.5, 0], ["La", "4e", 0, 0, 0.1666], ["Sb", "4e", 0, 0, 0.3588], ["N", "2a", 0, 0, 0]], "relaxed_in": "r²SCAN+rVV10", "starting_structure": "a calculated one from the Alexandria database"}, "ground_state": {"method": "r²SCAN+rVV10", "program": "dft", "energy_above_hull_meV_per_atom": 64, "magnetic_order": "ferromagnetic", "kind_of_order_is_decided_in_this_method": false}, "notes_on_the_results": {"notes": ["The free electrons' plasma energy is 2.86 eV (3.1 across c and 2.4 along c). The plasmon is given for light polarised across c, where the crystal conducts best. That polarisation's ε₁ first rises through zero at 1.54 eV, but with an ε₂ of 5.0 that is too damped to count as a plasmon. With such a loss a zero counts only if its width is under a fifth of its energy, and this one's width is 0.43 eV. The lowest zero that is sharp, or has little loss, is the plasmon at 12.23 eV.", "Up to 8 eV, the mean ε₂ of the transitions between bands has a local peak of 11 at 3.7 eV. For light polarised across c, the ε₂ of the transitions between bands is already over 1 at 0.3 eV, the lowest energy that is looked at, so no onset is given. A clear window, in which it stays under 1 just above the plasmon, is looked for only where the plasmon lies under 5 eV.", "At 633 nm, depending on the polarisation, it reflects 28% across c and 35% along c, a contrast of 7 points.", "Between 0.5 and 5 eV, a small sphere of it in water absorbs with its most prominent peak at 1.48 eV, where its cross-section for each volume is 20 μm² per μm³ and ε is −1.3 + 5.7i for the polarisation that absorbs most. By 5 eV that cross-section has risen further, to 52. The sphere's plasmon needs ε₁ near −3.5 and a small ε₂.", "From 4.68 eV to 5.55 eV, ε₁ is negative for one polarisation and positive for another, and that is the widest of several such stretches. But to count as hyperbolic it has to be larger in size than ε₂ in both, and no such range is 0.05 eV wide. Within that stretch it comes nearest at 5.40 eV, where ε is −1.3 + 8.2i across c and 1.3 + 9.1i along c.", "The remaining notes are on the crystal's structure and ground state.", "DFT often gives a metal weak moments that the real one lacks, so this one's may not be real."]}, "run_times": {"this_property": ["r²SCAN+rVV10 single point with independent-particle optics (7 atoms, 392 k-points, 196-point k-mesh for the optics, 148 bands, k·p interpolation between the k-points, spin-polarised): 1.9 min on 4 vCPUs (AMD EPYC)."]}}